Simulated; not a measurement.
{"formula": "CrPaCl6", "space_group": "C2/m", "property": "magnetic ground state among collinear orders", "method": {"name": "r²SCAN+U+rVV10 (U = 1 eV on Cr)", "program": "dft", "known_error": "On oxides and halides with a U in our tests, it told rightly whether a magnet has a net moment or is an antiferromagnet in 158 of 184, missed measured ordered moments by 0.3 μB on average, and gave an order to 10 of 11 that really have none."}, "notes": ["The moments are spins alone, and a site's is that within a sphere whose radius is about 0.4 of its atom's shortest bond.", "The values with spin–orbit coupling rest on a further run, with no atom moved and the spins started along c. All the others leave it out.", "Few compounds of Pa have been made, so a missing competing phase is likelier than usual.", "A partly filled 5f shell has several states in r²SCAN, and a calculation can end in one that is up to 0.1 eV per atom above the lowest, with another gap and another ranking of the magnetic orders.", "The moments on protactinium are the spins alone, without the orbital moment, which opposes the spin and is usually as large or larger. The real moments on protactinium, and their order, may be quite different, or they may vanish.", "r²SCAN puts the filled 5f levels of protactinium too high and the empty ones too low, so the real gap may be much wider than r²SCAN's, as it was by 1.5 to 2 eV in our tests of three dioxides.", "With spin–orbit coupling a gap in r²SCAN+U+rVV10 is usually too narrow, so it needn't be nearer the real one than the gap without."], "caution": "Some of these results are doubtful; see the notes after them.", "structure": {"cell": {"a": 6.523, "b": 10.756, "c": 6.513, "beta": 109.45}, "sites": [["Cr", "2a", 0, 0, 0], ["Pa", "2d", 0, 0.5, 0.5], ["Cl", "4i", 0.2608, 0, 0.7481], ["Cl", "8j", 0.221, 0.16, 0.2295]], "relaxed_in": "r²SCAN+U+rVV10 (U = 1 eV on Cr)", "starting_structure": "a calculated one from the Alexandria database"}, "values": {"magnetic_order": "ferromagnetic", "kind_of_order_is_decided_in_this_method": false, "net_moment_μB_per_formula_unit": 5.0, "magnetisation_T": 0.27, "site_moments_μB": {"Cr": 3.44, "Pa": 0.97}, "with_spin_orbit": {"sizes_of_spin_moments_μB": {"Cr": 3.44, "Pa": 0.89}, "net_spin_moment_μB_per_formula_unit": 4.93}, "without_it_on_the_same_k_points": {"sizes_of_spin_moments_μB": {"Cr": 3.44, "Pa": 0.97}, "net_spin_moment_μB_per_formula_unit": 5.0}, "list_of_orders": [{"order": "parallel spins", "energy_meV_per_magnetic_atom": 0}, {"order": "spins opposed in none of the Cr–Pa pairs at 3.76 Å, none at 5.32 Å, all at 6.29 Å and all of the Cr–Cr pairs at 6.29 Å", "energy_meV_per_magnetic_atom": 0.3}, {"order": "spins opposed in all of the Cr–Pa pairs at 3.76 Å, none at 5.32 Å, half at 6.29 Å and half of the Cr–Cr pairs at 6.29 Å", "energy_meV_per_magnetic_atom": 4.6}, {"order": "spins opposed in none of the Cr–Pa pairs at 3.76 Å, all at 5.32 Å, half at 6.29 Å and half of the Cr–Cr pairs at 6.29 Å", "energy_meV_per_magnetic_atom": 14.5}, {"order": "Cr opposed to Pa (spins opposed in all of the Cr–Pa pairs at 3.76 Å, all at 5.32 Å, all at 6.29 Å and none of the Cr–Cr pairs at 6.29 Å)", "energy_meV_per_magnetic_atom": 19.1}]}, "ground_state": {"method": "r²SCAN+U+rVV10", "program": "dft", "energy_above_hull_meV_per_atom": 41}, "notes_on_the_results": {"notes": ["By their coarse meshes of k-points, the list's energies can be several meV off.", "The magnetic order is undecided, since the lowest states are too close to rank with confidence. One of them has opposed spins and no net moment, and the values are for another. The pairs that Cl bridges at over 140° are Cr–Cl–Pa at 5.32 Å (179°).", "This is the lowest state found from 15 collinear starts. The list's distances and energies, per Cr or Pa atom, are from rougher runs with fewer k-points, on the structure relaxed from parallel spins. With the full k-points, and relaxed only where that promised a gain, the best other state lies 0.3 meV per Cr or Pa atom higher. The list leaves out further states, from +4.9 up.", "The electrons with a U may settle in several states, and this is the lowest that a search found in this cell."]}}